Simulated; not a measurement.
{"formula": "MoO2", "space_group": "P2_1/c", "property": "relaxed structure and ground state", "method": {"name": "RPBE", "program": "dft", "in_general": "The crystal is relaxed with density functional theory in a plane-wave PAW code, using RPBE, a GGA functional, with spin. DFT starts from a learned potential's guess (PET-MAD or PET-OMat) where that lies near the starting structure, and from the starting structure too where the guess goes far. A few collinear magnetic orders are tried wherever a moment survives, and the relaxation keeps the starting symmetry unless such an order lowers it. All this is at 0 K, for perfectly ordered crystals, without zero-point energy, spin–orbit coupling, a Hubbard U or long-range dispersion forces."}, "structure": {"cell": {"a": 5.618, "b": 4.926, "c": 5.705, "beta": 120.26}, "sites": [["Mo", "4e", 0.23, 0.0073, 0.2145], ["O", "4e", 0.1102, 0.719, 0.3788], ["O", "4e", 0.3916, 0.1991, 0.5919]], "relaxed_in": "RPBE", "starting_structure": "a calculated one from the Materials Project", "before_relaxation": {"space_group": "P2_1/c", "cell": {"a": 5.541, "b": 4.869, "c": 5.641, "beta": 120.18}, "sites": [["Mo", "4e", 0.2299, 0.0078, 0.2132], ["O", "4e", 0.1118, 0.719, 0.3777], ["O", "4e", 0.3906, 0.1979, 0.5917]]}}, "values": {"volume_Å3_per_atom": 11.36, "density_g_per_cm3": 6.23, "formation_energy_eV_per_atom": -1.739, "band_gap_eV": 0.0, "magnetic_order": "none"}, "notes_on_the_results": {"notes": ["Relaxed MoO₂: space group P2_1/c, 12 atoms in the primitive cell, 11.36 Å³ per atom, 6.23 g/cm³", "Neighbours: Mo has 6 O at 2.00 to 2.10 Å and 1 Mo at 2.51 Å [MoO₆ octahedron, angles 83 to 103°]. O1 has 3 Mo (2 at 2.00 and 1 at 2.02 Å). O2 has 3 Mo (1 at 2.01, 1 at 2.09 and 1 at 2.10 Å).", "Formation energy: −1.739 eV per atom, from bcc Mo (space group Im-3m) and O₂ molecules.", "Magnetism: no moments. No lower state came from starting with parallel or opposed spins.", "Band gap (RPBE): none, so it is a metal. Its electrons could fill whole bands, but these overlap the next by at least 0.96 eV. The density of states at the Fermi level, averaged over about 0.1 eV, is 0.19 per eV per atom."]}, "run_times": {"this_calculation": ["RPBE single point, 9 runs (12 atoms): from 5 s (120 k-points, light settings) to 27 s (120 k-points, spin-polarised, light settings) on 4 vCPUs, summing to 1.8 min.", "RPBE single point, 3 runs: from 5 s (24 atoms, 72 k-points, spin-polarised, light settings) to 16 s (24 atoms, 75 k-points, spin-polarised, light settings) on 16 vCPUs (AMD EPYC), summing to 27 s.", "RPBE relaxation (12 atoms, 288 k-points, 7 steps): 7 s on 16 vCPUs (AMD EPYC).", "RPBE single point with band energies (12 atoms, 320 k-points, bands at 462 k-points): 9 s on 16 vCPUs (AMD EPYC).", "Together these used 19 vCPU-minutes."]}}